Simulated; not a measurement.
{"formula": "Ca2SnO4", "space_group": "P4_2/ncm", "property": "elastic stiffness", "method": {"name": "r²SCAN, from the stresses under small strains with the atoms relaxed, at 0 K", "program": "dft", "known_error": "In our tests of r²SCAN on semiconductors and insulators without moments, the bulk modulus was typically 6% from the measured one (167 crystals), and the shear modulus 4%, mostly too high (57)."}, "notes": ["The values leave out spin–orbit coupling.", "The remaining notes are on the crystal's structure and ground state.", "The gap in r²SCAN is typically 20 to 30% too narrow, by our tests."], "caution": "Some of these results are doubtful; see the notes after them.", "values": {"bulk_modulus_GPa": null, "shear_modulus_GPa": null, "young_modulus_GPa": null, "poisson_ratio": null, "elastically_stable": null, "elastic_constants_GPa": null, "density_g_per_cm3": 4.6}, "structure": {"origin_choice": 2, "cell": {"a": 5.722, "c": 11.599}, "sites": [["Ca", "8i", 0.0247, 0.0247, 0.1494], ["Sn", "4c", 0, 0, 0.5], ["O", "4a", 0.75, 0.25, 0], ["O", "4e", 0.25, 0.25, 0.4542], ["O", "8i", 0.0641, 0.0641, 0.6698]], "relaxed_in": "r²SCAN", "starting_structure": "a guess, made by putting other elements into another crystal's structure, and relaxing or resizing it with learned potentials"}, "ground_state": {"method": "r²SCAN", "program": "dft", "energy_above_hull_meV_per_atom": 74, "magnetic_order": "none"}, "notes_on_the_results": {"notes": ["A strain of about 1% moves atoms by up to 0.38 Å, and that cell ends about 8 meV per atom below the relaxed crystal. So the crystal is unstable, or only a small barrier keeps it from a lower structure, and there are no reliable elastic constants. Atoms of the site O1, counting that element's sites in the structure's order, move furthest, one of them roughly along [1−10], under the strain ε₂ = +1%, ε₅ = −1.5% (x along a and y in the plane of a and b).", "A linear fit to the stresses all the same gives, in GPa, C₁₁ = 184, C₁₂ = 91.2, C₁₃ = 98.5, C₃₃ = 213, C₄₄ = 50.4, C₆₆ = 80.4 (atoms relaxed under strains of about 1%, x along a and y in the plane of a and b). Hill's mean of those gives a bulk modulus of 128 GPa and a shear modulus of 54.6 GPa. These numbers may be far off, and don't count as results.", "That fit includes the lower structure's stress, so its numbers aren't this crystal's.", "The remaining notes are on the crystal's structure and ground state.", "The crystal lies 74 meV per atom above another structure of this formula, a measured one (COD 1529022) in space group Pbam."]}, "run_times": {"this_property": ["r²SCAN relaxation in a fixed cell for the elastic constants, 4 runs (28 atoms, 75 k-points): from 19 s (4 steps) to 34 s (7 steps) on 16 vCPUs (AMD EPYC), summing to 1.7 min."]}}